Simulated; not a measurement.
{"property": "local vibrational modes of a defect", "host": "bulk 2H-WS₂", "formula": "WS2", "defect": "Mo on a site of W paired with an interstitial H", "symbol": "Mo_W–H_i", "charge": "-1", "space_group_of_the_host": "P6_3/mmc", "series": ["Local modes of an interstitial H paired with another defect, in bulk 2H-WS₂", "Local modes of Mo_W–H_i in bulk 2H-WS₂, by charge", "Local modes of Mo_W–H_i(-1) across hosts"], "method": "Every value is calculated by DFT, and not measured, in the plane-wave PAW program VASP 6.6.1, and is in the meta-GGA r²SCAN unless it's under another method's name. The cell has 72 sites, on the measured lattice (Schutte et al., Journal of Solid State Chemistry, 1987, doi:10.1016/0022-4596(87)90057-0), with one mean-value k-point, a cutoff of 500 eV and the PAW files H_GW, Mo_sv_GW, S_GW and W_sv_GW. Its charge has a uniform background, and its forces no correction for that. Each run began with a rough one in PBEsol, from neutral atoms, whose mismatch in charge can set off a BRMIX warning there. The form and spin that it starts from were the lowest at this charge in HSE06, in a search of many sites, shapes and spins in our DFT code, on an earlier build, in which this charge is stable for some Fermi levels. That leaves out states whose carrier spreads into the host's bands. Such a search misses a lower form in about 4% of cases. r²SCAN relaxed that start, and moved the light atom (H#1) by ±0.02 Å along three axes. The other force constants began as the perfect supercell's in r²SCAN, with guessed springs for new bonds. Those that a local mode needs were then calculated, by further moves along it, until at least 95% of it lay along calculated moves. That analysis is by our own code. To compare methods, the screened hybrid HSE06 and the GGAs PBEsol and RPBE were each set to relax the defect in that cell, and to move it there along the highest of those modes, up to three (only the highest of a degenerate set), allowing for a small change in their shape. All keep that one lattice. Each method's own would change its values. A stretch's anharmonic levels solve Schrödinger's equation on r²SCAN's curve along that mode alone. That leaves out its coupling to bends, rotation and the neighbours' own motion, which matters most for H between two atoms or in a strong hydrogen bond. There is no dispersion term, spin–orbit coupling, temperature or zero-point expansion of the lattice.", "lab_check": "For modes of H, r²SCAN passed a check against 43 measured lines, mostly stretches, in Si, Ge, III–V and II–VI compounds and oxides. Taking the anharmonic fundamental where one is given, it was 3.3% off on average and 12% at worst, and its changes between defects in one host were 15% off, with the right sign in all 61 that were over 3%. Ten of those stretches have only a harmonic value, which was 5% too high on average. With the same anharmonic shifts, HSE06 was about 4% off (mostly too high), PBEsol 6% (mostly too low) and RPBE 3%. Over both H and heavier atoms, 45 isotope shifts were 4.6% off. Most of the measured lines were read in abstracts, reviews and tables, and no mode in a gap of the host's bands was among them.", "known_error": "In 95 defects in oxides, nitrides and other crystals with wide gaps, a cell of about twice this size changed local modes by 0.5% on average and 2.6% at most, but for one that relaxed otherwise. A 2×2×2 k-mesh changed those of about 120 defects by 0.2% on average and 3% at most. Harder PAW files at 950 eV changed 115 defects' modes by 0.5% on average and 7% at most. Moving every atom changed three defects' by at most 0.2%. A mode near a band's edge can count as local in one cell and not in another, and one can be missed if it's weakly localised, above all in a gap, or if it lies mostly on a displaced neighbour. Under 1,000 cm⁻¹ HSE06's values, which come from its forces, are now and then rough. ", "definitions": "A local mode here lies outside the perfect crystal's phonon bands (over 1% above their top, or in a gap and 2.5% clear of them), and has at least 30% of its kinetic energy on the light atoms and their neighbours. The defect's other atoms may have modes of their own, which are given apart, and only where they were calculated and lie over 2% above the bands. The point group is that of the atoms within about 3 Å of the defect, to 0.05 Å. Modes that it makes degenerate are given as one, at their mean, since the cell's shape and its k-points can split them, and can lower the point group too. Wavenumbers are harmonic unless they're called anharmonic, and are for each element's commonest isotope. Whether a mode shows in infrared absorption or Raman scattering isn't calculated. A light atom's force constants and own wavenumbers are with every other atom held, along its three principal axes, and aren't lines of a spectrum. Its quartiles are those of the wavenumbers among which its kinetic energy along that axis is shared once all atoms move. Inside the host's bands these are rough, since they rest mostly on the perfect crystal's force constants, and are no sharp lines. A small v is a vacancy.", "structure_in_r²SCAN": {"shape": "One Mo lies on a 6-fold site of W, with 6 S at 2.37 to 2.71 Å. One H lies between the sites, with 1 S at 1.45 Å. Those two atoms are 4.16 Å apart.", "point_group": "Cs", "atoms_Å": {"H#1": "0.000 0.000 0.000", "S#2": "0.998 -0.559 -0.890", "Mo#3": "2.734 -1.552 -2.724"}, "largest_force_left_eV/Å": 0.008}, "electrons_in_r²SCAN": {"net_spin_μB": 0, "least_gap_within_one_spin_at_the_k_point_eV": 0.72, "energies_of_other_net_spins_above_it_unrelaxed_eV": {"2 μB": 0.65}}, "top_of_the_host's_phonon_bands_in_r²SCAN": "449 cm⁻¹, from the force constants of a perfect cell of 120 sites. Those lack the long-range field of the longest longitudinal optical waves, which may lie higher, or in a gap. Without that field a gap among the optical bands can also close, and a mode in it then isn't listed.", "local_modes": [{"r²SCAN_wavenumber_cm⁻¹": 1708, "degeneracy": 1, "lies": "280% above the host's phonon bands", "motion": "It mainly stretches S#2–H#1.", "shares_of_its_kinetic_energy": {"H#1": 0.98, "S#2": 0.02}, "moves_for_a_longest_of_1": {"H#1": "-0.68 0.39 0.62"}, "changes_of_bonds_with_those_moves": {"H#1–S#2": 1.03}, "direction_of_H#1's_move": "52° from the c axis", "isotopes_in_r²SCAN": [{"change": "D in place of H at H#1", "wavenumber_cm⁻¹": 1221, "shift_cm⁻¹": -486.9, "ratio_of_H's_to_D's": 1.399}, {"change": "³⁴S in place of ³²S at S#2", "wavenumber_cm⁻¹": 1707, "shift_cm⁻¹": -1.0}], "anharmonic_in_r²SCAN": {"fundamental_cm⁻¹": "not given, as the stretch pulls on the neighbours too hard for one coordinate to describe it, which makes its harmonic value rough too", "change_in_S#2–H#1_in_Å_and_energy_in_eV": ["-0.361 1.732", "-0.181 0.274", "0.000 0.000", "0.181 0.109", "0.361 0.286", "0.542 0.439", "0.723 0.555", "0.903 0.639"]}, "by_method_cm⁻¹": {"r²SCAN": 1708, "HSE06": 1882, "PBEsol": 1376, "RPBE": 1551}, "methods'_range_as_%_of_their_mean": 31.1}, {"r²SCAN_wavenumber_cm⁻¹": 830, "degeneracy": 1, "lies": "85% above the host's phonon bands", "motion": "H#1 moves across its bond to S#2: a bend, or wag.", "shares_of_its_kinetic_energy": {"H#1": 0.98, "S#2": 0.02}, "moves_for_a_longest_of_1": {"H#1": "-0.50 0.34 -0.79"}, "direction_of_H#1's_move": "37° from the c axis", "isotopes_in_r²SCAN": [{"change": "D in place of H at H#1", "wavenumber_cm⁻¹": 595, "shift_cm⁻¹": -234.9, "ratio_of_H's_to_D's": 1.395}, {"change": "³⁴S in place of ³²S at S#2", "wavenumber_cm⁻¹": 829, "shift_cm⁻¹": -0.5}], "by_method_cm⁻¹": {"r²SCAN": 830, "HSE06": 870, "PBEsol": 756, "RPBE": 785}, "methods'_range_as_%_of_their_mean": 14.0}, {"r²SCAN_wavenumber_cm⁻¹": 726, "degeneracy": 1, "lies": "62% above the host's phonon bands", "motion": "H#1 moves across its bond to S#2: a bend, or wag.", "shares_of_its_kinetic_energy": {"H#1": 0.97, "S#2": 0.02}, "moves_for_a_longest_of_1": {"H#1": "-0.52 -0.85 -0.04"}, "direction_of_H#1's_move": "88° from the c axis", "isotopes_in_r²SCAN": [{"change": "D in place of H at H#1", "wavenumber_cm⁻¹": 523, "shift_cm⁻¹": -202.9, "ratio_of_H's_to_D's": 1.388}, {"change": "³⁴S in place of ³²S at S#2", "wavenumber_cm⁻¹": 726, "shift_cm⁻¹": -0.5}], "by_method_cm⁻¹": {"r²SCAN": 726, "HSE06": 770, "PBEsol": 670, "RPBE": 691}, "methods'_range_as_%_of_their_mean": 14.0}, {"r²SCAN_wavenumber_cm⁻¹": 242, "degeneracy": 1, "lies": "in the gap between the host's phonon bands, from 190 to 299 cm⁻¹", "motion": "It's mostly a motion of other atoms, with under a tenth of its kinetic energy on H#1.", "shares_of_its_kinetic_energy": {"S#2": 0.74, "H#1": 0.03}, "moves_for_a_longest_of_1": {"H#1": "0.87 -0.49 0.09", "S#2": "0.74 -0.43 -0.39", "Mo#3": "-0.06 0.03 0.00"}, "changes_of_bonds_with_those_moves": {"H#1–S#2": 0.19}, "isotopes_in_r²SCAN": [{"change": "D in place of H at H#1", "wavenumber_cm⁻¹": 239, "shift_cm⁻¹": -3.3, "ratio_of_H's_to_D's": 1.014}, {"change": "³⁴S in place of ³²S at S#2", "wavenumber_cm⁻¹": 237, "shift_cm⁻¹": -5.4}]}], "light_atoms_in_r²SCAN": [{"atom": "H#1", "neighbours_Å": {"S#2": 1.449}, "principal_axes": [{"axis": "-0.68 0.39 0.62", "force_constant_eV/Å²": 10.6, "own_wavenumber_cm⁻¹": 1690, "quartiles_cm⁻¹": [1710, 1710, 1710]}, {"axis": "0.52 -0.35 0.78", "force_constant_eV/Å²": 2.5, "own_wavenumber_cm⁻¹": 821, "quartiles_cm⁻¹": [830, 830, 830]}, {"axis": "0.52 0.85 0.04", "force_constant_eV/Å²": 1.91, "own_wavenumber_cm⁻¹": 718, "quartiles_cm⁻¹": [730, 730, 730]}], "harmonic_zero_point_energy_saved_by_D_meV": 58}], "bonds_by_method_Å": {"H#1–S#2": {"r²SCAN": 1.449, "HSE06": 1.428, "PBEsol": 1.513, "RPBE": 1.476}}, "host_crystal": {"primitive_cell_Å": ["3.1530 0.0000 0.0000", "-1.5765 2.7306 0.0000", "0.0000 0.0000 12.3230"], "supercell_matrices": {"72 sites": [[-2, 2, 0], [-4, -2, 0], [1, 0, 1]]}}, "run_times": ["r²SCAN relaxation, force constants and local modes, in VASP, in the small cell (73 atoms): 3,053 s on 16 vCPUs (AMD EPYC).", "HSE06 relaxation and displacements, in VASP, in the small cell (73 atoms): 3,506 s on 32 vCPUs (Intel Xeon).", "PBEsol relaxation and displacements, in VASP, in the small cell (73 atoms): 510 s on 16 vCPUs (AMD EPYC).", "RPBE relaxation and displacements, in VASP, in the small cell (73 atoms): 481 s on 16 vCPUs (AMD EPYC).", "r²SCAN single point at another spin, in VASP, in the small cell (73 atoms): 346 s on 16 vCPUs (AMD EPYC)."]}